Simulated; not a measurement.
{"formula": "Ca2Pd3AgAl4", "space_group": "P-4m2", "property": "orbital make-up of the electronic states", "method": {"name": "r²SCAN, with Löwdin's projections of the states", "program": "our DFT code", "known_error": "In our tests on 61 crystals, our DFT code and VASP agreed within 0.05 eV on a centre and 1 point on a share nine times in ten, but another choice of orbitals often changes a share by 10 to 60% of itself, and typically moves a centre by 0.1 eV, or by 0.3 for an early metal's d and 0.7 for a metal's p."}, "notes": ["Our DFT code projects the states on free atoms' orbitals, made orthogonal by Löwdin's method, and our own script averages over energy, so counts and shares are approximate.", "A shell's centre is the mean energy of the middle 80% of its filled states, over all its element's atoms, and its marks are the means around their 10% and 90% points. Its count includes its share of the bonds, so a formally empty shell has one too.", "Energies are from the Fermi level, and states are counted down to −12 eV, or −17 for Al 3p. A shell may have gaps between its marks, so its centre is a mean and needn't be a level. Weight in a distant band can pull a mark far out, and the centre too.", "Densities of states are of both spins, and are converged to about 5%, except beside narrow peaks and in dips. Those at the Fermi level are averaged over about 0.1 eV, so beside a steep edge they take in its tail.", "The rest of the states lies in shells that aren't named, such as most elements' outer s, or in no orbital, as between the atoms. Most metals' empty p shells aren't projected on, so their neighbours' counts and shares take in part of that weight.", "The empty d shell of Ca is projected on for the shares, and not for the counts.", "The d shell of Ca is wide enough to take in part of the neighbours' states, so its weight at the Fermi level can be too high."], "structure": {"cell": {"a": 4.39, "c": 10.031}, "sites": [["Ca", "2g", 0, 0.5, 0.2478], ["Pd", "1a", 0, 0, 0], ["Pd", "2g", 0, 0.5, 0.6264], ["Ag", "1b", 0.5, 0.5, 0], ["Al", "1c", 0.5, 0.5, 0.5], ["Al", "1d", 0, 0, 0.5], ["Al", "2g", 0, 0.5, 0.8715]], "relaxed_in": "r²SCAN", "starting_structure": "a calculated one from the Alexandria database"}, "values": {"filled_shells": {"Pd 4d": {"electrons_per_atom": 9.4, "centre_eV": -3.71, "lower_mark_eV": -4.9, "upper_mark_eV": -2.6}, "Ag 4d": {"electrons_per_atom": 9.8, "centre_eV": -5.87, "lower_mark_eV": -6.7, "upper_mark_eV": -4.6}, "Al 3p": {"electrons_per_atom": 2.4, "centre_eV": -2.79, "lower_mark_eV": -6.0, "upper_mark_eV": -0.4}}, "states_at_the_fermi_level_per_eV_per_atom": 0.48, "mean_states_per_eV_per_atom_in_ranges_from_the_fermi_level": {"−1.5 to 0 eV": 0.4, "−0.3 to 0 eV": 0.46, "0 to 0.3 eV": 0.49, "0 to 1.5 eV": 0.43}, "shares_at_the_fermi_level_percent": {"Al 3p": 50, "Ca 3d": 19, "Pd 4d": 13, "Ag 4d": 1, "the rest": 16}, "states_at_the_fermi_level_per_eV_per_atom_of_its_element": {"Ca 3d": 0.46, "Pd 4d": 0.2, "Ag 4d": 0.069, "Al 3p": 0.6}}, "ground_state": {"method": "r²SCAN", "program": "our DFT code", "energy_above_hull_meV_per_atom": 76, "magnetic_order": "none"}, "notes_on_the_results": {"notes": ["Within 1.5 eV of the Fermi level the density of states, per eV and atom and averaged over about 0.1 eV, is highest (0.52) at +0.25 eV. Within 1.5 eV of the Fermi level it is lowest (0.29) at −1.45 eV."]}, "run_times": {"this_property": ["Our DFT code, r²SCAN single point with density of states, 2 runs (10 atoms, 256 k-points, 1,575-point k-mesh for the density of states): 22 to 23 s each on 16 vCPUs (AMD EPYC).", "Of these, the runs added for the analysis of the shells (methods run: r²SCAN) used 5.9 vCPU-minutes.", "Of these, the runs added for the analysis of the Fermi level (methods run: r²SCAN) used 6.1 vCPU-minutes.", "A calculation may also rest on runs that weren't added for it."]}}